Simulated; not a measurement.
{"formula": "Cs2CeAu2Se4", "space_group": "C2/m", "property": "electric field gradients and quadrupole couplings", "method": {"name": "r²SCAN+rVV10", "program": "dft", "known_error": "These runs use's own PAW data, which differ from the ground state's."}, "notes": ["The gradients are for atoms at rest. Vzz is the tensor's principal value of largest size. A coupling is the size of eQVzz/h, for the isotope's tabulated quadrupole moment Q (Stone, IAEA, INDC(NDS)-0833, 2021). A site's number counts its element's sites in the structure's order.", "Spin–orbit coupling is left out, which can move the gradients at and beside Ce and Au. In our tests it moved some heavy elements' by next to nothing, and Bi's in Bi₂Se₃ by over half.", "The remaining notes are on the crystal's structure and ground state.", "r²SCAN leaves the 4f electron of trivalent Ce at the Fermi level, which can make an insulator a metal. A partly filled 4f shell has several states in r²SCAN, and a calculation can end in one that is up to 0.1 eV per atom above the lowest.", "The ground state's two gaps alone don't show whether spin–orbit coupling has inverted the bands.", "With spin–orbit coupling a gap in r²SCAN+rVV10 is usually too narrow, unless the bands are inverted, so it needn't be nearer the real one than the gap without."], "caution": "The crystal's structure or ground state is in some doubt; see the notes after the results.", "structure": {"cell": {"a": 15.678, "b": 4.318, "c": 8.293, "beta": 107.97}, "sites": [["Cs", "4i", 0.1387, 0, 0.5789], ["Ce", "2a", 0, 0, 0], ["Au", "4i", 0.3401, 0, 1.0109], ["Se", "4i", 0.1924, 0, 0.1701], ["Se", "4i", 0.5065, 0, 0.7632]], "relaxed_in": "r²SCAN+rVV10", "starting_structure": "a calculated one from the Alexandria database"}, "values": {"sites": {"Cs": {"Vzz_1e21_V_per_m2": -6.39, "asymmetry": 0.09, "isotope": "133Cs", "quadrupole_coupling_size_MHz": 0.53, "highest_NQR_line_MHz": 0.113}, "Ce": {"Vzz_1e21_V_per_m2": null}, "Au": {"Vzz_1e21_V_per_m2": 23.4, "asymmetry": 0.17, "Vzz_axis": "at 72° to its shortest bond (to Se)", "isotope": "197Au", "quadrupole_coupling_size_MHz": 309, "highest_NQR_line_MHz": 155}, "Se1": {"Vzz_1e21_V_per_m2": -14.1, "asymmetry": 0.68}, "Se2": {"Vzz_1e21_V_per_m2": 18.0, "asymmetry": 0.14}}}, "ground_state": {"method": "r²SCAN+rVV10", "program": "dft", "energy_above_hull_meV_per_atom": 59, "magnetic_order": "none"}, "notes_on_the_results": {"notes": ["In 10²¹ V/m², Vzz comes out as +9.81 (asymmetry 0.66) at Ce. That isn't given as a value, since the f shell may be partly filled, and this calculation can't be relied on for which of its orbitals are filled.", "By Löwdin's projections in the DFT code, Au's d orbitals hold 9.70 electrons, and dxy + dx²−y² − (dxz + dyz)/2 − dz² is −0.04, with z along the axis of Vzz. These counts move charge from anions to cations, so they compare only between sites with like neighbours, and to about 0.03 electron. A positive imbalance makes Vzz more positive, but uneven p orbitals, which aren't counted, often outweigh it.", "The gradient at Au is less sure than the known error says. Those of linear gold(I) were 11 to 38% too small, and those of square-planar gold(III) up to 1.9 mm/s off, most of all where the measured one is near zero.", "The remaining notes are on the crystal's structure and ground state.", "The crystal's relaxation moved far from the starting structure.", "In r²SCAN+rVV10, a gap as narrow as this crystal's is often half the real one, or less.", "Its Ce comes out tetravalent, with no moment, which is doubtful in a compound without N, O, F or Cl: in our tests Ce was trivalent in all 30 such compounds that had a gap and a measured structure, though most of their formulas ask for that. So the real crystal, if it exists, may have moments on Ce, and then a narrower gap or none, whatever the method's usual error."]}, "run_times": {"this_property": ["r²SCAN+rVV10 single point with electric field gradients (9 atoms, 160 k-points): 39 s on 4 vCPUs (Intel Xeon).", "r²SCAN+rVV10 single point (9 atoms, 160 k-points): 2.8 min on 4 vCPUs (Intel Xeon).", "Together these used 14 vCPU-minutes."]}}